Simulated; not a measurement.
{"formula": "In2HfI6", "space_group": "R-3", "property": "electric field gradients and quadrupole couplings", "method": {"name": "r²SCAN+rVV10", "program": "dft", "known_error": "In our tests on 74 crystals, 83 quadrupole couplings of various elements lay typically 10% from the measured ones, and within 25% four times in five, though small ones can be far off."}, "notes": ["The gradients are for atoms at rest. Vzz is the tensor's principal value of largest size. A coupling is the size of eQVzz/h, for the isotope's tabulated quadrupole moment Q (Stone, IAEA, INDC(NDS)-0833, 2021).", "Spin–orbit coupling is left out, which can move the gradients at and beside In, Hf and I. In our tests it moved some heavy elements' by next to nothing, and Bi's in Bi₂Se₃ by over half.", "The remaining notes are on the crystal's structure and ground state.", "The gap of a halide in r²SCAN+rVV10 is typically 25 to 35% too narrow, by our tests.", "With spin–orbit coupling a gap in r²SCAN+rVV10 is usually too narrow, so it needn't be nearer the real one than the gap without."], "caution": "The crystal's structure or ground state is in some doubt; see the notes after the results.", "values": {"sites": {"In": {"Vzz_1e21_V_per_m2": 0.7, "asymmetry": 0.0, "isotope": "115In", "quadrupole_coupling_size_MHz": 13.1, "highest_NQR_line_MHz": 2.19}, "Hf": {"Vzz_1e21_V_per_m2": 1.44, "asymmetry": 0.0, "isotope": "177Hf", "quadrupole_coupling_size_MHz": 117, "highest_NQR_line_MHz": 25.1}, "I": {"Vzz_1e21_V_per_m2": 15.2, "asymmetry": 0.2, "Vzz_axis": "towards a neighbouring Hf", "isotope": "127I", "quadrupole_coupling_size_MHz": 252, "highest_NQR_line_MHz": 75.1}}}, "structure": {"cell": {"a": 8.019, "c": 19.287}, "sites": [["In", "6c", 0, 0, 0.2969], ["Hf", "3a", 0, 0, 0], ["I", "18f", 0.0751, 0.3202, 0.0847]], "relaxed_in": "r²SCAN+rVV10", "starting_structure": "a calculated one, made by putting other elements into a structure from the Materials Project or the Crystallography Open Database and relaxing it with the learned potential PET-OMat"}, "ground_state": {"method": "r²SCAN+rVV10", "program": "dft", "energy_above_hull_meV_per_atom": 12, "magnetic_order": "none"}, "notes_on_the_results": {"notes": ["By Löwdin's projections, I's p orbital along the axis of Vzz holds 1.68 electrons, and the two across it 1.77 each on average. These counts move charge from anions to cations, so they compare only between sites with like neighbours, and to about 0.03 electron. In our tests an imbalance of under 0.2 electron followed the gradient poorly.", "The remaining notes are on the crystal's structure and ground state.", "The crystal's relaxation moved far from the starting structure.", "The crystal lies 12 meV per atom above another structure of this formula, one from OQMD in space group P2_1/c."]}, "run_times": {"this_property": ["r²SCAN+rVV10 single point with electric field gradients (9 atoms, 5×5×5 k-mesh): 36 s on 4 vCPUs (Intel Xeon).", "r²SCAN+rVV10 single point (9 atoms, 5×5×5 k-mesh): 50 s on 4 vCPUs (Intel Xeon).", "Together these used 5.7 vCPU-minutes."]}}